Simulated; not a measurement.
{"formula": "RbNaNiAs2", "space_group": "Cmcm", "property": "effective masses", "method": {"name": "r²SCAN without spin–orbit coupling or phonons, as the bare bands' conductivity masses, averaged over each edge's carriers at 300 K", "program": "The DFT code and BoltzTraP2 26.3.1", "known_error": "We have no test on the edges of a gap that may lie between d levels, whose masses depend strongly on the functional."}, "notes": ["A carrier's mass is the harmonic mean over directions.", "The distance to the next band is the least at one k-point, among the states within 0.1 eV of the edge.", "Coordinates of k are in the reciprocal axes of the conventional cell."], "caution": "Some of these results are doubtful; see the notes after them.", "structure": {"cell": {"a": 6.769, "b": 12.556, "c": 5.686}, "sites": [["Rb", "4c", 0, 0.3928, 0.25], ["Na", "4c", 0, 0.7982, 0.25], ["Ni", "4a", 0, 0, 0], ["As", "8g", 0.1785, 0.1126, 0.25]], "relaxed_in": "r²SCAN", "starting_structure": "a calculated one, made by putting other elements into a structure from the Materials Project or the Crystallography Open Database and relaxing it with the learned potential PET-OMat"}, "values": {"electron_mass_mₑ": 0.36, "electron_masses_by_direction_mₑ": {"along a": 0.14, "along c": 0.8, "along b": 15}, "electron_density_of_states_mass_mₑ": 1.4, "effective_density_of_conduction_states_at_300_K_per_cm3": 4.1e+19, "conduction_bottom_at": "near k = (0.48, 0, 0)", "distance_to_the_next_conduction_band_eV": 0.1, "hole_mass_mₑ": 1.2, "hole_masses_by_direction_mₑ": {"along c": 0.44, "along b": 6.1, "along a": 13}, "hole_density_of_states_mass_mₑ": 2.8, "effective_density_of_valence_states_at_300_K_per_cm3": 1.2e+20, "valence_top_at": "zone-boundary point k = (0, 1, 0)", "distance_to_the_next_valence_band_eV": 0.65}, "ground_state": {"method": "r²SCAN", "program": "dft", "energy_above_hull_meV_per_atom": 0, "magnetic_order": "none"}, "notes_on_the_results": {"notes": ["The gap of these bands, 0.40 eV, is well under HSE06's with spin–orbit coupling, 1.42, but HSE06 can overstate the gaps of such compounds, so either may be the nearer.", "The remaining notes are on the crystal's structure and ground state.", "In r²SCAN, a gap as narrow as this crystal's is often half the real one, or less."]}, "run_times": {"this_property": ["r²SCAN single point with band energies (10 atoms, 96 k-points, bands at 52 k-points): 14 s on 4 vCPUs (AMD EPYC).", "r²SCAN single point with band energies, 5 runs (10 atoms, 96 k-points): from 11 s (bands at 248 k-points) to 17 s (bands at 320 k-points) on 16 vCPUs (AMD EPYC), summing to 68 s.", "BoltzTraP2, band interpolation and Boltzmann transport (10 atoms, 4 bands, 790 irreducible k-points): 30 s on 4 vCPUs (Intel Xeon).", "Together these used 21 vCPU-minutes."]}}